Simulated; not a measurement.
{"formula": "NaTlMnBr4", "space_group": "P2_1/m", "property": "refractive index and optical absorption", "method": {"name": "r²SCAN+U+rVV10 by independent particles, moved to HSE06's gap, without excitons, local fields, phonons or spin–orbit coupling", "program": "dft", "known_error": "We have no test on magnets, and in our tests on 54 other crystals with direct gaps over 1.2 eV, it missed the refractive index measured below the gap by 3% on average."}, "notes": ["In a magnet one shift for all transitions is crude, and those within an ion's own shell, which colour many such crystals, are missing. If p, d or f levels of Tl form a band edge, spin–orbit coupling mixes them, which can shrink the spread between polarisations.", "Spin–orbit coupling, which is left out, narrows the band gap by an estimated 0.35 eV, and may move the onsets by as much.", "The onsets share the error of HSE06's gap. In our tests on 44 magnetic insulators of 3d metals, HSE06 missed the measured gap, mostly an edge of absorption, by 0.7 eV on average, and was usually too wide.", "The remaining notes are on the crystal's structure and ground state.", "In our tests on five chlorides and bromides, the gap in r²SCAN with a U was up to 1.5 eV too narrow.", "With spin–orbit coupling a gap in r²SCAN+U+rVV10 is usually too narrow, so it needn't be nearer the real one than the gap without.", "r²SCAN+U+rVV10 can choose the wrong magnetic order, or give one to a crystal that really has none."], "values": {"refractive_index_at_long_wavelengths": 1.91, "electronic_permittivity": 3.65, "refractive_index_at_589_nm": 1.97, "refractive_index_at_589_nm_by_polarisation": {"along b": 1.92, "at 7° from a": 1.96, "nearly perpendicular to the ab plane": 2.02}, "birefringence_at_long_wavelengths": 0.079, "birefringence_at_589_nm": 0.091, "abbe_number": 22, "onset_of_direct_absorption_at_1_per_μm_eV": 4.57, "onset_above_band_gap_eV": 0.07, "onset_of_direct_absorption_at_10_per_μm_eV": 4.75, "direct_absorption_at_589_nm_per_μm": 0, "efficiency_of_an_ideal_solar_cell_0.5_μm_thick_by_direct_absorption_percent": 0.0}, "structure": {"cell": {"a": 7.055, "b": 7.326, "c": 8.757, "beta": 107.1}, "sites": [["Na", "2e", 0.2259, 0.25, 0.0609], ["Tl", "2e", 0.2258, 0.25, 0.5526], ["Mn", "2e", 0.7669, 0.25, 0.1778], ["Br", "2e", 0.5368, 0.25, 0.9019], ["Br", "2e", 0.5784, 0.25, 0.3773], ["Br", "4f", -0.013, 0.0075, 0.7748]], "relaxed_in": "r²SCAN+U+rVV10 (U = 1.7 eV on Mn)", "starting_structure": "a calculated one from the Alexandria database"}, "ground_state": {"method": "r²SCAN+U+rVV10", "program": "dft", "energy_above_hull_meV_per_atom": 74, "magnetic_order": "antiferromagnetic"}, "notes_on_the_results": {"notes": ["Every transition is moved up by 0.51 eV, which makes the least direct gap 4.56 eV, as in HSE06. The band gap in HSE06 is 4.50 eV, and without phonons nothing is absorbed between the two.", "The transition across r²SCAN+U+rVV10's least direct gap is allowed: its Kane energy 2|p|²/m is 1.75 eV, as a mean over polarisations.", "Some polarisation reaches 1 per μm at 4.56 eV, and at 4.68 eV all of them do, a spread of 0.12 eV. The first polarisation lies at 10° from c and the last at 5° from a, 79° apart.", "Up to 12 eV, the mean ε₂, smoothed by 0.1 eV, has peaks of 6.2 at 6.1 eV and 3.8 at 10.5 eV."]}, "run_times": {"this_property": ["HSE06 single point with band energies (28 atoms, 9 k-points, bands at 9 k-points, spin-polarised): 1.8 min on 32 vCPUs (Intel Xeon).", "r²SCAN+U+rVV10 single point with independent-particle optics (28 atoms, 48 k-points, 24-point k-mesh for the optics, 300 bands, k·p interpolation between the k-points, spin-polarised): 4.7 min on 16 vCPUs (Intel Xeon).", "r²SCAN+U+rVV10 single point with independent-particle optics (28 atoms, 48 k-points, 1 k-point for the optics, 92 empty bands, spin-polarised): 2.7 min on 16 vCPUs (Intel Xeon).", "Together these used 2.9 vCPU-hours."]}}